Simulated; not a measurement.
{"formula": "HgCl2", "space_group": "Pnma", "property": "band gap", "method": {"name": "HSE06, without phonons or spin–orbit coupling, but for the values that name the coupling", "program": "dft", "known_error": "In our tests on crystals of molecules or rare-gas atoms, HSE06's gap was 2 to 4.6 eV narrower than our G₀W₀'s and 3.8 narrower than one measured band gap, though 0.3 above one edge of absorption."}, "notes": ["The change that spin–orbit coupling makes to the gap is from HSE06 made self-consistent with it."], "values": {"band_gap_eV": 4.13, "gap_type": "direct", "valence_top_at": "Γ", "conduction_bottom_at": "Γ", "least_direct_gap_eV": 4.13, "band_gap_with_spin_orbit_eV": 4.12, "least_direct_gap_with_spin_orbit_eV": 4.12}, "measured": ["Measured: band gap 4.4 eV.", "Measured: optical gap 4.45 eV (300 K, optical absorption edge)."], "structure": {"cell": {"a": 12.642, "b": 5.863, "c": 4.27}, "sites": [["Hg", "4c", 0.1249, 0.25, 0.0463], ["Cl", "4c", 0.2675, 0.25, 0.3831], ["Cl", "4c", 0.4833, 0.25, 0.7941]], "relaxed_in": "r²SCAN+rVV10", "starting_structure": "a measured one from the Crystallography Open Database"}, "ground_state": {"method": "r²SCAN+rVV10", "program": "dft", "energy_above_hull_meV_per_atom": 0, "band_gap_eV": 3.16, "band_gap_with_spin_orbit_eV": 3.16, "magnetic_order": "none"}, "run_times": {"this_property": ["HSE06 single point with band energies (12 atoms, 30 k-points, bands at 8 k-points): 24 s on 16 vCPUs (AMD EPYC).", "HSE06 single point (12 atoms, 18 k-points): 8 s on 16 vCPUs (AMD EPYC).", "HSE06+SOC single point (12 atoms, 18 k-points): 45 s on 16 vCPUs (AMD EPYC).", "Together these used 21 vCPU-minutes."]}}